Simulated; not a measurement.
{"formula": "Na2NiPdH6", "space_group": "Fm-3m", "property": "band gap", "method": {"name": "HSE06, without phonons or spin–orbit coupling", "program": "dft", "known_error": "In our tests HSE06 closed several narrow gaps, of up to 0.3 eV, and an optical one of 0.75 eV. A zero can also be false where the real crystal has a lower symmetry."}, "values": {"band_gap_eV": 0.0}, "structure": {"cell": {"a": 6.941}, "sites": [["Na", "8c", 0.25, 0.25, 0.25], ["Ni", "4a", 0, 0, 0], ["Pd", "4b", 0.5, 0.5, 0.5], ["H", "24e", 0.2362, 0, 0]], "relaxed_in": "r²SCAN", "starting_structure": "a calculated one from the Open Quantum Materials Database"}, "ground_state": {"method": "r²SCAN", "program": "dft", "energy_above_hull_meV_per_atom": 1, "band_gap_eV": 0.0, "magnetic_order": "none"}, "run_times": {"this_property": ["HSE06 single point with band energies (10 atoms, 6×6×6 k-mesh, bands at 2 k-points): 7 s on 16 vCPUs (AMD EPYC).", "HSE06 single point (10 atoms, 6×6×6 k-mesh): 5 s on 16 vCPUs (AMD EPYC).", "Together these used 3.2 vCPU-minutes."]}}